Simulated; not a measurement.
{"subject": "A step of wet etching: the Si–Si bond of SiHF₂–SiH₃, attacked in water by water, helped by H₃PO₄, with 3 further water molecules", "context": "The cluster is a free molecule that stands for one site of silicon, with no lattice to hold it. The etchant is met in hot phosphoric acid. Clusters and etchants are crossed systematically, so this needn't be a workable etch, and one step's rate isn't a film's etch rate.", "cluster_smiles": "F[SiH:1](F)[SiH3:2]", "etchant_smiles": "[OH2:3].OP(O)(O)=O", "numbered_atoms": "1 is the centre, 2 leaves it, and 3 or an atom like it attacks. Protons on N, O, S and halogens are free to move, so the names are of the starting forms.", "total_charge": 0, "method": {"search": "A learned potential (OrbMol-v2), with a correction for the solvent that we fitted to DFT, searched at random for the complexes, intermediates and saddles, with protons passing directly or by way of the other molecules. It kept only paths on which the named etchant breaks the named bond, though a water may bind the centre too, and which leave the cluster's other bonds whole. So an attack by another of the molecules, on another bond or on a capping group may be faster. Most of that search ran on a quicker network that we taught to copy the potential, which then refined the lowest. All structures are closed shells, so no path by way of radicals, or of the solid's own electrons and holes, was searched.", "structures_and_vibrations": "B3LYP-D4 in PySCF, in a C-PCM continuum of water with SMD's radii (but at least 2 Å for metals), then converged the lowest candidates, followed each saddle downhill to both its ends by relaxations in short steps, and gave the vibrations, by differences of its forces. Its basis is def2-SVP on H to F, and def2-TZVP on heavier atoms without the main groups' f functions, with diffuse functions on N, chalcogens and halogens. Every structure, vibration and energy here is from DFT or beyond. ", "energies": "Final energies are single points by PySCF, in the def2-TZVPD basis with density fitting, in SMD's continuum of water at 25 °C, with SMD18's radii for Br and I and at least 2 Å for each metal. Elements past Kr have def2's scalar-relativistic core potentials, and there is no other relativity, no spin–orbit coupling and no counterpoise correction. The second continuum is C-PCM, with 1.2 times the van der Waals radii (1.32 Å for H, and at least 2.4 Å for metals) and no surface tensions. The values in a vacuum are on the same structures. There most ions with two or more negative charges don't bind their last electrons, which only the basis holds in. CCSD(T) is a composite estimate of its basis limit in a vacuum, with ωB97M-V's solvation energy added: Hartree–Fock in quadruple zeta, MP2's correlation extrapolated from triple and quadruple zeta (both by PySCF), and Psi4's DLPNO-CCSD(T) less its local MP2 in triple zeta, with its normal cut-offs, but for a tight one on pairs and looser ones on triples. The bases are jun-cc-pV(n+d)Z for H, B to F and Al to Cl, cc-pwCVnZ for the d block, and aug-cc-pwCVnZ less its highest diffuse shell for the heavier p block, with core potentials from Cu on. The d block's outer cores and the heavier p block's d shells are correlated, and other cores are frozen. On 14 small reactions of ours, the local approximation was 0.014 eV (0.6% of their mean size) from canonical CCSD(T) on average, and at most 0.04 eV (3%), and bound every complex a little too weakly.", "charges_and_bond_orders": "Charges, Wiberg's bond orders (both in intrinsic atomic orbitals) and frontier levels are ωB97M-V's in SMD. Atoms are numbered by their lines in that point's own structure, and angles are in degrees.", "free_energies": "A free energy adds to each method's energy the zero-point and thermal terms of a rigid rotor and harmonic oscillator, with Grimme's free-rotor entropy for soft modes, at 1 mol/L. Each state is the lowest arrangement that was found for it, with no symmetry number or entropy of conformers, so values are for one bond. Changes of conformer and of hydrogen bonds, the moves of protons away from an intermediate's centre or within the reactants' and products' complexes, and a metal's uptake of water are all taken to be fast.", "barriers_and_rates": "The barrier is the largest rise in free energy along the path, from the separate reactants, their complex, or any intermediate that is reached before that rise's top. B3LYP-D4, with estimated thermal terms, judges which minima off the path are so reached. But where such a minimum seemed deep enough to raise the barrier, and its way in lay within about 30 kJ/mol of that top, ωB97M-V at 25 °C settles it for all methods. Every method's barrier is along the path that is lowest by ωB97M-V, which needn't be its own lowest. Rates are Eyring's, with no tunnelling or recrossing. The continuum is that of pure water at 25 °C at every temperature, which is a rough stand-in for a hot or concentrated bath, and its own entropy is counted in the energy. Bringing molecules together costs a gas's entropy here, so a barrier from the separate reactants probably grows too fast with temperature, by roughly 15 kJ/mol in 100 K, and these rates give no reliable activation energy."}, "known_errors": "These calculations missed their check against measurements, in every method. On 31 measured rates of molecules in water, ωB97M-V's barriers are 13 kJ/mol (17%) off on average, which is over a hundredfold in rate. It orders 49 of 53 clearly different pairs of molecules' rates rightly, but its differences are about as far off as the measured ones are large. Against 19 etch rates of Si, Ge and their compounds, each taken as one site's barrier, it's 27 kJ/mol (30%) off, and orders only 16 of 21 clear pairs rightly, so it doesn't predict selectivities. Its 22 activation energies are 30 kJ/mol (51%) too low on average. No molecule tested an oxidation, fluoride's attack on Si, or any bond of Si or Ge but Si–O, and nothing tested HfO₂, ZrO₂, a low-k film or any III–V compound but AlN. For Si–Si and Si–H bonds, ωB97M-V's barriers are 4 kJ/mol (5%) off on average against five etch rates of silicon, in baths with no oxidant. Water's own path also runs in such a bath, so a barrier above water's doesn't mean that this etchant slows the step. In our own tests, three new searches in place of the one, with an earlier and less thorough way of following them up, moved 102 barriers by 4 kJ/mol (6%) on average, 13 of them by over 10, and by at most 26. Converging and vibrating the structures again in a triple-zeta basis on every atom moved 21 smaller cases' barriers by 1.2 kJ/mol (1.4%) on average, and by at most 4. The forces leave out the grid's response. Adding it, on a finer grid, moved 34 structures' free energies by 0.3 kJ/mol on average (0.4% of a typical barrier), and by at most 3.", "separate_reactants": {"about": "The zero of every level is the cluster alone at 1 mol/L, and the etchant together with its waters at 1 mol/L, each in the continuum.", "cluster": {"centre": "Si2", "centre's_charge": 1.35, "centre's_neighbours": [{"atoms": "Si2–Si4", "group": "SiH₃, which leaves", "length_ang": 2.346, "bond_order": 0.95, "charge": 0.35}, {"atoms": "Si2–F1", "group": "F", "length_ang": 1.621, "bond_order": 0.63, "charge": -0.59, "hydrogen_bonds_accepted": 0, "angle_from_the_leaving_atom": 110}, {"atoms": "Si2–F3", "group": "F", "length_ang": 1.621, "bond_order": 0.63, "charge": -0.59, "hydrogen_bonds_accepted": 0, "angle_from_the_leaving_atom": 109}, {"atoms": "Si2–H5", "group": "H", "length_ang": 1.476, "bond_order": 0.89, "charge": -0.18, "angle_from_the_leaving_atom": 119}], "highest_filled_eV": -10.514, "lowest_empty_eV": 1.002}, "etchant_with_its_waters": {"molecules": "H₃PO₄ + 4 H₂O", "highest_filled_eV": -11.133}}, "mechanism": "associative: the centre takes a new group, and the bond breaks afterwards", "lowest_path_found": [{"point": "the reactants' complex", "molecules": "H₃PO₄ + Si₂H₄F₂ + 4 H₂O", "free_energy_at_25_C_kJ_per_mol": {"ωB97M-V": 14.7, "PBE0-D3(BJ)": 16.2, "r²SCAN-D4": 14.3, "LC-ωPBE-D3(BJ)": 15.3, "ωB97M-V in C-PCM": 17.3}, "energy_without_thermal_terms_by_ωB97M-V_kJ_per_mol": -39.5, "centre": "Si2", "centre's_charge": 1.31, "centre's_neighbours": [{"atoms": "Si2–Si4", "group": "SiH₃, which leaves", "length_ang": 2.34, "bond_order": 0.95, "charge": 0.36}, {"atoms": "Si2–F1", "group": "F", "length_ang": 1.633, "bond_order": 0.6, "charge": -0.57, "hydrogen_bonds_accepted": 1, "angle_from_the_leaving_atom": 113}, {"atoms": "Si2–F3", "group": "F", "length_ang": 1.641, "bond_order": 0.59, "charge": -0.6, "hydrogen_bonds_accepted": 0, "angle_from_the_leaving_atom": 106}, {"atoms": "Si2–H14", "group": "H", "length_ang": 1.469, "bond_order": 0.89, "charge": -0.18, "angle_from_the_leaving_atom": 123}]}, {"point": "saddle 1", "what": "Between the two ends of its descents, Si2–O13 forms and H28 moves from O13 to O5.", "unstable_mode_per_cm": "596i", "that_mode_mostly_changes": ["O13–H28", "O5–H28"], "free_energy_at_25_C_kJ_per_mol": {"ωB97M-V": 47.6, "PBE0-D3(BJ)": 42.0, "r²SCAN-D4": 35.9, "LC-ωPBE-D3(BJ)": 44.7, "ωB97M-V in C-PCM": 53.7}, "energy_without_thermal_terms_by_ωB97M-V_kJ_per_mol": -5.1, "centre": "Si2", "centre's_charge": 1.3, "centre's_neighbours": [{"atoms": "Si2–Si4", "group": "SiH₃, which leaves", "length_ang": 2.352, "bond_order": 0.93, "charge": 0.32}, {"atoms": "Si2–F1", "group": "F", "length_ang": 1.708, "bond_order": 0.5, "charge": -0.65, "hydrogen_bonds_accepted": 0, "angle_from_the_leaving_atom": 93}, {"atoms": "Si2–F3", "group": "F", "length_ang": 1.659, "bond_order": 0.57, "charge": -0.59, "hydrogen_bonds_accepted": 1, "angle_from_the_leaving_atom": 118}, {"atoms": "Si2–O13", "group": "OH", "length_ang": 1.963, "bond_order": 0.38, "charge": -0.76, "hydrogen_bonds_accepted": 2, "angle_from_the_leaving_atom": 90}, {"atoms": "Si2–H14", "group": "H", "length_ang": 1.478, "bond_order": 0.87, "charge": -0.21, "angle_from_the_leaving_atom": 127}], "other_changing_bonds": [{"atoms": "O5–H28", "length_ang": 1.184, "bond_order": 0.45}, {"atoms": "O13–H28", "length_ang": 1.243, "bond_order": 0.4}]}, {"point": "intermediate 1", "what": "an adduct", "molecules": "Si₂H₅OF₂⁻ + H₃PO₄ + H₃O⁺ + 2 H₂O", "free_energy_at_25_C_kJ_per_mol": {"ωB97M-V": 34.3, "PBE0-D3(BJ)": 29.4, "r²SCAN-D4": 24.7, "LC-ωPBE-D3(BJ)": 27.8, "ωB97M-V in C-PCM": 46.5}, "energy_without_thermal_terms_by_ωB97M-V_kJ_per_mol": -24.2, "centre": "Si2", "centre's_charge": 1.31, "centre's_neighbours": [{"atoms": "Si2–Si4", "group": "SiH₃, which leaves", "length_ang": 2.354, "bond_order": 0.92, "charge": 0.28}, {"atoms": "Si2–F1", "group": "F", "length_ang": 1.756, "bond_order": 0.44, "charge": -0.63, "hydrogen_bonds_accepted": 1, "angle_from_the_leaving_atom": 94}, {"atoms": "Si2–F3", "group": "F", "length_ang": 1.8, "bond_order": 0.41, "charge": -0.63, "hydrogen_bonds_accepted": 1, "angle_from_the_leaving_atom": 88}, {"atoms": "Si2–O5", "group": "OH", "length_ang": 1.706, "bond_order": 0.65, "charge": -0.84, "hydrogen_bonds_accepted": 1, "angle_from_the_leaving_atom": 119}, {"atoms": "Si2–H14", "group": "H", "length_ang": 1.481, "bond_order": 0.86, "charge": -0.21, "angle_from_the_leaving_atom": 124}]}, {"point": "saddle 2", "what": "Between the two ends of its descents, Si2–Si4 breaks and H22 moves from O9 to Si4.", "unstable_mode_per_cm": "154i", "that_mode_mostly_changes": ["Si2–Si4"], "free_energy_at_25_C_kJ_per_mol": {"ωB97M-V": 101.0, "PBE0-D3(BJ)": 96.3, "r²SCAN-D4": 88.9, "LC-ωPBE-D3(BJ)": 110.9, "ωB97M-V in C-PCM": 110.9}, "energy_without_thermal_terms_by_ωB97M-V_kJ_per_mol": 41.5, "centre": "Si2", "centre's_charge": 1.65, "centre's_neighbours": [{"atoms": "Si2–Si4", "group": "SiH₃, which leaves", "length_ang": 2.933, "bond_order": 0.36, "charge": -0.14}, {"atoms": "Si2–F1", "group": "F", "length_ang": 1.621, "bond_order": 0.61, "charge": -0.59, "hydrogen_bonds_accepted": 0, "angle_from_the_leaving_atom": 90}, {"atoms": "Si2–F3", "group": "F", "length_ang": 1.648, "bond_order": 0.56, "charge": -0.62, "hydrogen_bonds_accepted": 0, "angle_from_the_leaving_atom": 167}, {"atoms": "Si2–O11", "group": "OH", "length_ang": 1.645, "bond_order": 0.74, "charge": -0.87, "hydrogen_bonds_accepted": 1, "angle_from_the_leaving_atom": 91}, {"atoms": "Si2–H14", "group": "H", "length_ang": 1.467, "bond_order": 0.82, "charge": -0.19, "angle_from_the_leaving_atom": 69}], "other_changing_bonds": [{"atoms": "Si4–H22", "length_ang": 2.241, "bond_order": 0.15}, {"atoms": "O9–H22", "length_ang": 1.022, "bond_order": 0.68}]}, {"point": "the products' complex", "molecules": "H₃PO₄ + SiH₂OF₂ + SiH₄ + 3 H₂O", "free_energy_at_25_C_kJ_per_mol": {"ωB97M-V": -102.6, "PBE0-D3(BJ)": -86.1, "r²SCAN-D4": -100.5, "LC-ωPBE-D3(BJ)": -91.2, "ωB97M-V in C-PCM": -99.6}, "energy_without_thermal_terms_by_ωB97M-V_kJ_per_mol": -142.8, "centre": "Si2", "centre's_charge": 1.81, "centre's_neighbours": [{"atoms": "Si2–Si4", "group": "SiH₄, which leaves", "length_ang": 5.324, "bond_order": 0, "charge": 0.58}, {"atoms": "Si2–F1", "group": "F", "length_ang": 1.603, "bond_order": 0.64, "charge": -0.58, "hydrogen_bonds_accepted": 0}, {"atoms": "Si2–F3", "group": "F", "length_ang": 1.613, "bond_order": 0.62, "charge": -0.58, "hydrogen_bonds_accepted": 0}, {"atoms": "Si2–O11", "group": "OH", "length_ang": 1.603, "bond_order": 0.82, "charge": -0.92, "hydrogen_bonds_accepted": 1}, {"atoms": "Si2–H14", "group": "H", "length_ang": 1.461, "bond_order": 0.85, "charge": -0.2}]}], "barrier": {"at_25_C_kJ_per_mol": {"ωB97M-V": 101.0, "PBE0-D3(BJ)": 96.3, "r²SCAN-D4": 88.9, "LC-ωPBE-D3(BJ)": 110.9, "ωB97M-V in C-PCM": 110.9}, "range_over_the_methods_kJ_per_mol": 22.0, "that_range_as_percent_of_ωB97M-V's_barrier": 22, "by_ωB97M-V_it_runs": "from the separate reactants to saddle 2", "its_parts_by_ωB97M-V_kJ_per_mol": {"energy_in_a_vacuum": 82.1, "the_continuum": -40.6, "zero_point_energy": 3.7, "thermal_enthalpy": -2.3, "minus_T_times_entropy": 58.0}, "the_same_rise_by_the_structures'_B3LYP-D4_kJ_per_mol": 113.7}, "rates": [{"celsius": 25, "barrier_by_ωB97M-V_kJ_per_mol": 101.0, "log10_of_the_rate_per_second_with_1_mol_per_L_of_etchant": {"ωB97M-V": -4.9, "PBE0-D3(BJ)": -4.1, "r²SCAN-D4": -2.8, "LC-ωPBE-D3(BJ)": -6.6, "ωB97M-V in C-PCM": -6.6}, "log10_of_the_dilute_rate_constant_from_the_separate_reactants_by_ωB97M-V_L_per_mol_s": -4.9}, {"celsius": 80, "barrier_by_ωB97M-V_kJ_per_mol": 112.2, "log10_of_the_rate_per_second_with_1_mol_per_L_of_etchant": {"ωB97M-V": -3.7, "PBE0-D3(BJ)": -3.0, "r²SCAN-D4": -1.9, "LC-ωPBE-D3(BJ)": -5.2, "ωB97M-V in C-PCM": -5.2}}, {"celsius": 160, "barrier_by_ωB97M-V_kJ_per_mol": 128.5, "log10_of_the_rate_per_second_with_1_mol_per_L_of_etchant": {"ωB97M-V": -2.5, "PBE0-D3(BJ)": -2.0, "r²SCAN-D4": -1.1, "LC-ωPBE-D3(BJ)": -3.7, "ωB97M-V in C-PCM": -3.7}}], "another_path": {"mechanism": "associative: the centre takes a new group, and the bond breaks afterwards", "points": ["the reactants' complex", "saddle 1", "intermediate 1", {"point": "saddle 3", "what": "Between the two ends of its descents, Si2–Si4 breaks.", "unstable_mode_per_cm": "72i", "that_mode_mostly_changes": ["Si2–Si4"], "free_energy_at_25_C_kJ_per_mol": {"ωB97M-V": 104.6, "PBE0-D3(BJ)": 101.4, "r²SCAN-D4": 95.1, "LC-ωPBE-D3(BJ)": 116.5, "ωB97M-V in C-PCM": 112.3}, "energy_without_thermal_terms_by_ωB97M-V_kJ_per_mol": 57.2, "centre": "Si2", "centre's_charge": 1.76, "centre's_neighbours": [{"atoms": "Si2–Si4", "group": "SiH₃, which leaves", "length_ang": 3.269, "bond_order": 0.17, "charge": -0.24}, {"atoms": "Si2–F1", "group": "F", "length_ang": 1.604, "bond_order": 0.63, "charge": -0.58, "hydrogen_bonds_accepted": 0, "angle_from_the_leaving_atom": 88}, {"atoms": "Si2–F3", "group": "F", "length_ang": 1.622, "bond_order": 0.61, "charge": -0.59, "hydrogen_bonds_accepted": 0, "angle_from_the_leaving_atom": 165}, {"atoms": "Si2–O5", "group": "OH", "length_ang": 1.638, "bond_order": 0.74, "charge": -0.87, "hydrogen_bonds_accepted": 1, "angle_from_the_leaving_atom": 83}, {"atoms": "Si2–H14", "group": "H", "length_ang": 1.455, "bond_order": 0.85, "charge": -0.18, "angle_from_the_leaving_atom": 60}], "other_imaginary_modes_counted_as_real_per_cm": ["11i"]}, {"point": "intermediate 2", "what": "an intermediate with the bond broken and a new group on the centre", "molecules": "H₃PO₄ + SiH₂OF₂ + SiH₃⁻ + H₃O⁺ + 2 H₂O", "free_energy_at_25_C_kJ_per_mol": {"ωB97M-V": 80.3, "PBE0-D3(BJ)": 73.1, "r²SCAN-D4": 64.6, "LC-ωPBE-D3(BJ)": 91.4, "ωB97M-V in C-PCM": 94.1}, "energy_without_thermal_terms_by_ωB97M-V_kJ_per_mol": 34.2, "centre": "Si2", "centre's_charge": 1.81, "centre's_neighbours": [{"atoms": "Si2–Si4", "group": "SiH₃, which leaves", "length_ang": 4.305, "bond_order": 0, "charge": -0.17}, {"atoms": "Si2–F1", "group": "F", "length_ang": 1.604, "bond_order": 0.64, "charge": -0.58, "hydrogen_bonds_accepted": 0, "angle_from_the_leaving_atom": 129}, {"atoms": "Si2–F3", "group": "F", "length_ang": 1.609, "bond_order": 0.63, "charge": -0.58, "hydrogen_bonds_accepted": 0, "angle_from_the_leaving_atom": 125}, {"atoms": "Si2–O11", "group": "OH", "length_ang": 1.615, "bond_order": 0.8, "charge": -0.89, "hydrogen_bonds_accepted": 1, "angle_from_the_leaving_atom": 42}, {"atoms": "Si2–H14", "group": "H", "length_ang": 1.458, "bond_order": 0.86, "charge": -0.19, "angle_from_the_leaving_atom": 74}], "imaginary_modes_counted_as_real_per_cm": ["14i"]}, {"point": "saddle 4", "what": "Between the two ends of its descents, H18 moves from O5 to Si4 and H20 moves from O6 to O5.", "unstable_mode_per_cm": "46i", "that_mode_mostly_changes": ["O5–H20"], "free_energy_at_25_C_kJ_per_mol": {"ωB97M-V": 103.6, "PBE0-D3(BJ)": 99.8, "r²SCAN-D4": 94.3, "LC-ωPBE-D3(BJ)": 118.1, "ωB97M-V in C-PCM": 121.2}, "energy_without_thermal_terms_by_ωB97M-V_kJ_per_mol": 51.3, "centre": "Si2", "centre's_charge": 1.81, "centre's_neighbours": [{"atoms": "Si2–Si4", "group": "SiH₃, which leaves", "length_ang": 4.666, "bond_order": 0, "charge": -0.22}, {"atoms": "Si2–F1", "group": "F", "length_ang": 1.607, "bond_order": 0.63, "charge": -0.59, "hydrogen_bonds_accepted": 0, "angle_from_the_leaving_atom": 100}, {"atoms": "Si2–F3", "group": "F", "length_ang": 1.609, "bond_order": 0.63, "charge": -0.59, "hydrogen_bonds_accepted": 0, "angle_from_the_leaving_atom": 129}, {"atoms": "Si2–O5", "group": "OH", "length_ang": 1.601, "bond_order": 0.84, "charge": -0.92, "hydrogen_bonds_accepted": 0, "angle_from_the_leaving_atom": 23}, {"atoms": "Si2–H14", "group": "H", "length_ang": 1.459, "bond_order": 0.85, "charge": -0.21, "angle_from_the_leaving_atom": 106}], "other_changing_bonds": [{"atoms": "O5–H20", "length_ang": 3.888, "bond_order": 0}]}, "the products' complex"], "barrier_at_25_C_kJ_per_mol": {"ωB97M-V": 104.6, "PBE0-D3(BJ)": 101.4, "r²SCAN-D4": 95.1, "LC-ωPBE-D3(BJ)": 118.1, "ωB97M-V in C-PCM": 121.2}}, "other_minima": [{"point": "intermediate 3", "what": "an adduct", "molecules": "Si₂H₇PO₄F₂ + 4 H₂O", "free_energy_at_25_C_kJ_per_mol": {"ωB97M-V": 17.8, "PBE0-D3(BJ)": 13.3, "r²SCAN-D4": 9.6, "LC-ωPBE-D3(BJ)": 12.6, "ωB97M-V in C-PCM": 18.9}, "energy_without_thermal_terms_by_ωB97M-V_kJ_per_mol": -39.4, "centre": "Si2", "centre's_charge": 1.29, "centre's_neighbours": [{"atoms": "Si2–Si4", "group": "SiH₃, which leaves", "length_ang": 2.351, "bond_order": 0.93, "charge": 0.3}, {"atoms": "Si2–F1", "group": "F", "length_ang": 1.762, "bond_order": 0.43, "charge": -0.63, "hydrogen_bonds_accepted": 1, "angle_from_the_leaving_atom": 92}, {"atoms": "Si2–F3", "group": "F", "length_ang": 1.77, "bond_order": 0.43, "charge": -0.63, "hydrogen_bonds_accepted": 1, "angle_from_the_leaving_atom": 88}, {"atoms": "Si2–O10", "group": "O(P)", "length_ang": 1.724, "bond_order": 0.59, "charge": -0.95, "hydrogen_bonds_accepted": 0, "angle_from_the_leaving_atom": 119}, {"atoms": "Si2–H14", "group": "H", "length_ang": 1.477, "bond_order": 0.88, "charge": -0.2, "angle_from_the_leaving_atom": 128}]}], "net_reaction": {"about": "That bond's reaction with the neutral reagent, between separate molecules in the continuum with no explicit water, each at 1 mol/L but for water, which is pure. Against eight measured equilibria, ωB97M-V's net reactions are 28 kJ/mol (109%) too favourable for the four in which HF replaces a borate's OH, and 6 (47%) off on average for the rest.", "smiles": "F[SiH](F)[SiH3] + O >> O[SiH](F)F + [SiH4]", "free_energy_at_25_C_kJ_per_mol": {"ωB97M-V": -135.7, "PBE0-D3(BJ)": -116.3, "r²SCAN-D4": -131.2, "LC-ωPBE-D3(BJ)": -121.9, "CCSD(T)": -132.5, "ωB97M-V in C-PCM": -140.3}, "energy_without_thermal_terms_by_ωB97M-V_kJ_per_mol": -121.0}, "other_saddles_or_held_points": {"about": "These are the structures' own B3LYP-D4 energies, with no thermal terms, above the reactants' complex. None is on the paths above.", "list": [{"between": ["the reactants' complex", "intermediate 3"], "is_a_saddle": true, "energy_kJ_per_mol": 18.2, "changing_bonds_ang": ["Si–O 2.23"]}, {"between": ["the reactants' complex", "an adduct"], "is_a_saddle": false, "energy_kJ_per_mol": 28.3, "changing_bonds_ang": ["Si–O 3.37"]}]}, "starts_in_the_search": 8451, "series": ["Si–SiH₃, with H or F on the centre, in which what changes is the number of F groups on the centre", "SiHF₂–SiH₃ with each etchant"], "structures_ang": {"the separate cluster": ["F 0.744 1.172 1.769", "Si -0.167 1.025 0.436", "F 0.447 2.118 -0.592", "Si 0.087 -1.126 -0.465", "H -1.520 1.492 0.795", "H -0.664 -1.192 -1.743", "H 1.530 -1.375 -0.700", "H -0.457 -2.113 0.500"], "the reactants' complex": ["F -2.225 -0.747 -0.893", "Si -1.290 -0.071 -2.050", "F -2.372 -0.017 -3.282", "Si 0.448 -1.465 -2.765", "O -1.515 2.217 1.470", "O 0.361 -2.271 1.213", "P 0.438 -0.714 1.186", "O 1.743 -0.466 2.014", "O -0.805 -0.217 2.010", "O 0.481 -0.088 -0.175", "O -1.767 -3.342 0.219", "O 0.826 2.615 0.085", "O 2.564 1.982 2.081", "H -1.087 1.349 -1.732", "H 0.133 -2.000 -4.118", "H 0.616 -2.605 -1.834", "H 1.702 -0.679 -2.854", "H -1.573 2.769 2.265", "H -0.732 2.554 0.971", "H -0.470 -2.702 0.809", "H 2.090 0.496 2.044", "H -1.102 0.741 1.818", "H -2.180 -2.602 -0.261", "H -1.552 -3.996 -0.466", "H 0.756 1.672 -0.199", "H 0.967 3.138 -0.719", "H 3.497 2.070 1.828", "H 2.048 2.375 1.334"], "saddle 1": ["F 2.518 -2.857 -0.997", "Si 2.099 -1.212 -0.817", "F 0.529 -1.614 -0.465", "Si 3.575 -0.894 0.987", "O -0.576 1.295 -1.752", "O -1.577 1.981 3.082", "P -1.212 1.333 1.683", "O -1.811 -0.096 1.815", "O 0.354 1.209 1.738", "O -1.708 2.099 0.505", "O -1.724 -1.115 -2.029", "O -3.469 -0.880 0.064", "O 1.447 0.626 -0.594", "H 2.360 -0.890 -2.235", "H 4.792 -1.738 0.856", "H 2.880 -1.289 2.245", "H 4.002 0.524 1.133", "H -1.091 1.673 -0.980", "H -1.052 0.454 -1.996", "H -1.231 2.879 3.227", "H -2.508 -0.382 1.102", "H 0.801 0.995 0.857", "H -1.929 -1.565 -2.864", "H -0.972 -1.599 -1.636", "H -4.130 -0.200 -0.139", "H -2.935 -0.985 -0.762", "H 2.130 1.290 -0.788", "H 0.439 0.959 -1.242"], "intermediate 1": ["F -2.232 -1.469 -0.724", "Si -2.213 -0.090 0.363", "F -2.177 1.276 1.534", "Si -1.668 1.459 -1.324", "O -0.952 -0.842 1.232", "O 3.314 -1.970 -0.906", "P 2.098 -1.033 -0.519", "O 2.646 0.130 0.237", "O 1.383 -0.566 -1.822", "O 1.130 -1.957 0.283", "O 0.011 2.608 2.241", "O 1.873 0.964 2.472", "O -0.482 -2.077 -2.653", "H -3.600 -0.387 0.789", "H -1.516 0.880 -2.686", "H -2.729 2.504 -1.408", "H -0.401 2.165 -0.985", "H 0.272 -1.519 0.643", "H -0.654 -0.342 2.008", "H 3.099 -2.725 -1.482", "H 1.069 1.649 2.356", "H 0.644 -1.184 -2.201", "H -0.824 2.155 1.967", "H 0.210 3.241 1.532", "H 2.168 0.596 1.543", "H 1.562 0.213 3.008", "H -0.840 -1.785 -3.506", "H -1.192 -1.895 -1.993"], "saddle 2": ["F 2.248 1.145 1.462", "Si 0.964 0.700 2.346", "F 1.731 -0.482 3.201", "Si -0.479 3.079 1.420", "O 1.831 -2.054 -1.403", "O 0.140 -0.441 -2.639", "P -0.522 0.658 -1.749", "O -1.461 0.182 -0.695", "O 0.672 1.484 -1.152", "O -1.328 1.550 -2.770", "O -0.115 -0.294 1.604", "O -2.005 -2.498 -0.631", "O 0.204 -2.662 0.577", "H 0.591 1.572 3.465", "H 0.232 4.125 2.246", "H -1.098 3.935 0.332", "H -1.691 2.799 2.279", "H 2.637 -1.592 -1.114", "H 2.138 -2.797 -1.950", "H 0.801 -1.050 -2.184", "H 0.884 -2.505 -0.151", "H 0.461 1.917 -0.250", "H -0.692 0.020 0.863", "H -0.820 1.932 -3.508", "H -2.781 -2.713 -0.090", "H -1.986 -1.512 -0.703", "H -0.724 -2.702 0.096", "H 0.166 -1.795 1.097"], "the products' complex": ["F -0.324 -1.370 4.332", "Si -1.162 -1.213 2.975", "F -1.324 -2.719 2.421", "Si 0.865 3.018 0.458", "O -1.547 2.654 -3.039", "O 1.169 -0.311 -1.559", "P -0.404 -0.429 -1.589", "O -0.765 -1.945 -1.764", "O -1.043 0.216 -0.401", "O -0.838 0.178 -2.955", "O -0.270 -0.330 1.978", "O 2.030 -1.313 0.727", "O 0.369 -3.442 0.019", "H -2.498 -0.708 3.283", "H 1.569 4.266 0.852", "H 0.652 3.033 -1.009", "H -0.440 2.959 1.158", "H -1.616 2.972 -3.954", "H -0.882 3.229 -2.624", "H 1.589 -0.646 -0.707", "H -0.355 -2.568 -1.063", "H 1.698 1.854 0.833", "H -0.592 -0.090 1.040", "H -1.094 1.166 -2.971", "H 2.931 -1.197 1.067", "H 1.425 -0.897 1.378", "H -0.223 -3.529 0.785", "H 1.081 -2.836 0.327"], "saddle 3": ["F -1.587 -0.778 2.820", "Si -0.749 0.510 3.277", "F -0.382 0.121 4.809", "Si -1.772 2.012 0.560", "O 0.714 0.596 2.546", "O 3.510 -1.067 0.344", "P 2.177 -0.701 -0.422", "O 1.651 0.694 0.067", "O 1.149 -1.786 0.017", "O 2.503 -0.640 -1.872", "O -1.292 -1.102 -0.242", "O 0.854 -0.629 -3.784", "O -1.449 -0.519 -2.879", "H -1.537 1.729 3.376", "H -0.842 3.127 1.013", "H -3.075 2.574 1.108", "H -1.933 2.435 -0.895", "H 1.499 0.360 3.072", "H 1.527 -0.648 -2.997", "H 3.432 -1.155 1.311", "H 1.241 0.706 0.980", "H 0.152 -1.540 -0.072", "H -1.429 -0.193 0.199", "H -1.442 -0.759 -1.914", "H -1.945 -1.698 0.161", "H 0.950 -1.462 -4.279", "H -0.144 -0.583 -3.389", "H -1.780 0.393 -2.916"], "intermediate 2": ["F -0.630 -1.163 4.340", "Si -0.891 -0.790 2.802", "F -1.134 -2.222 2.111", "Si 0.228 2.785 0.680", "O -1.063 2.646 -3.004", "O 0.978 -0.275 -1.611", "P -0.565 -0.586 -1.649", "O -0.882 -2.050 -1.664", "O -1.217 0.103 -0.401", "O -1.083 0.084 -2.952", "O 0.451 -0.106 2.221", "O 2.040 -1.535 0.492", "O 0.409 -3.447 -0.060", "H -2.107 0.009 2.693", "H 1.687 3.188 0.667", "H -0.232 3.544 -0.556", "H -0.305 3.728 1.737", "H -0.408 2.992 -3.632", "H -0.771 2.974 -2.130", "H 1.475 -0.699 -0.852", "H -0.179 -2.903 -0.761", "H -0.716 0.920 -0.006", "H 0.345 0.733 1.651", "H -1.061 1.111 -2.981", "H 2.989 -1.637 0.669", "H 1.647 -1.035 1.246", "H -0.148 -3.578 0.732", "H 1.144 -2.791 0.215"], "saddle 4": ["F 2.903 -2.083 0.033", "Si 1.881 -2.388 -1.170", "F 2.510 -3.676 -1.901", "Si -2.170 -2.007 1.114", "O 0.446 -2.847 -0.630", "O 0.111 1.392 -1.897", "P 1.259 1.942 -0.956", "O 1.846 0.764 -0.121", "O 2.399 2.322 -1.971", "O 0.719 3.069 -0.153", "O -1.058 2.170 1.515", "O 0.355 -0.021 1.844", "O -2.467 1.310 -0.413", "H 1.908 -1.281 -2.119", "H -2.743 -3.388 0.856", "H -3.198 -1.208 0.315", "H -2.752 -1.765 2.495", "H -0.184 -2.375 0.003", "H 0.774 -0.311 2.671", "H 0.327 0.600 -2.423", "H 1.296 0.446 0.676", "H 3.227 2.655 -1.578", "H -0.565 1.343 1.822", "H -0.366 2.661 0.957", "H -1.724 1.822 0.792", "H -0.245 -0.773 1.547", "H -2.736 0.387 -0.230", "H -1.753 1.240 -1.075"], "intermediate 3": ["F -0.788 1.597 -1.682", "Si 0.783 1.591 -0.884", "F 2.363 1.617 -0.088", "Si 1.619 -0.066 -2.328", "O -3.400 -0.167 0.942", "O -1.355 -0.023 2.342", "P 0.045 0.081 1.720", "O 0.959 0.519 2.882", "O 0.574 -1.267 1.181", "O 0.005 1.117 0.580", "O 3.369 0.968 2.295", "O -0.704 -2.451 -0.611", "O -2.381 -0.530 -1.514", "H 0.853 3.058 -1.042", "H 2.368 -1.109 -1.579", "H 0.577 -0.738 -3.149", "H 2.584 0.570 -3.271", "H -2.219 -0.071 1.720", "H -3.120 -0.281 -0.007", "H -1.832 0.272 -1.681", "H 1.973 0.662 2.684", "H 0.022 -1.767 0.432", "H 3.916 0.167 2.264", "H 3.201 1.213 1.356", "H -1.351 -1.805 -0.999", "H -1.240 -3.165 -0.232", "H -3.895 0.668 0.973", "H -2.928 -0.659 -2.303"]}, "run_times": ["search by a learned potential (OrbMol-v2) plus a model of solvation (28 atoms): 871 s on 32 vCPUs (Intel Xeon).", "convergence of saddles, with the descents to their ends, by B3LYP-D4 in C-PCM water, in PySCF, 7 runs (28 atoms): 569 to 3,648 s each on 16 vCPUs (AMD EPYC, Intel Xeon).", "relaxation of the lowest candidates by B3LYP-D4 in C-PCM water, in PySCF, 5 runs (28 atoms): 388 to 667 s each on 16 vCPUs (AMD EPYC).", "vibrations by B3LYP-D4 in C-PCM water, in PySCF, 9 runs (28 atoms): 579 to 1,072 s each on 32 vCPUs (AMD EPYC, Intel Xeon).", "def2-TZVPD single points in PySCF, in four functionals in SMD water, and in ωB97M-V also in C-PCM and a vacuum, 11 runs (28 atoms): 512 to 905 s each on 8 vCPUs (AMD EPYC, Intel Xeon).", "search by a learned potential (OrbMol-v2) plus a model of solvation, 4 runs (3 to 8 atoms): 10 to 119 s each on 4 vCPUs (AMD EPYC).", "relaxation of the lowest candidates by B3LYP-D4 in C-PCM water, in PySCF, 4 runs (3 to 8 atoms): 15 to 40 s each on 4 vCPUs (AMD EPYC).", "vibrations by B3LYP-D4 in C-PCM water, in PySCF, 4 runs (3 to 8 atoms): 7 to 63 s each on 4 vCPUs (AMD EPYC).", "search by a learned potential (OrbMol-v2) plus a model of solvation (20 atoms): 636 s on 16 vCPUs (Intel Xeon).", "relaxation of the lowest candidates by B3LYP-D4 in C-PCM water, in PySCF (20 atoms): 182 s on 8 vCPUs (AMD EPYC).", "vibrations by B3LYP-D4 in C-PCM water, in PySCF (20 atoms): 343 s on 16 vCPUs (AMD EPYC).", "def2-TZVPD single points in PySCF, in four functionals in SMD water, and in ωB97M-V also in C-PCM and a vacuum, 5 runs (3 to 20 atoms): 18 to 464 s each on 4 vCPUs (AMD EPYC, Intel Xeon)."]}